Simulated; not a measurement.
{"formula": "Rb2CePaS4", "space_group": "P2/m", "property": "band gap", "method": {"name": "HSE06, without phonons or spin–orbit coupling", "program": "dft", "known_error": "In our tests HSE06 left no gap in two magnets that are measured to have one of about 1 eV or more."}, "notes": ["The calculation keeps the crystal's symmetry, so it could miss a gap that needs orbitals or charges to order, or atoms to pair.", "The remaining notes are on the crystal's structure and ground state.", "Few compounds of Pa have been made, so a missing competing phase is likelier than usual.", "r²SCAN leaves the 4f electron of trivalent Ce at the Fermi level, which can make an insulator a metal. A partly filled 4f shell has several states in r²SCAN, and a calculation can end in one that is up to 0.1 eV per atom above the lowest.", "A partly filled 5f shell has several states in r²SCAN, and a calculation can end in one that is up to 0.1 eV per atom above the lowest, with another gap and another ranking of the magnetic orders.", "r²SCAN puts the filled 5f levels of protactinium too high and the empty ones too low, which can close a gap.", "r²SCAN+rVV10 can give a metal moments that are too large, or that the real one lacks, and can choose the wrong order."], "caution": "The crystal's structure or ground state is in some doubt; see the notes after the results.", "values": {"band_gap_eV": 0.0}, "structure": {"cell": {"a": 7.236, "b": 4.143, "c": 8.014, "beta": 107.39}, "sites": [["Rb", "1a", 0, 0, 0], ["Rb", "1e", 0.5, 0.5, 0], ["Ce", "1f", 0, 0.5, 0.5], ["Pa", "1g", 0.5, 0, 0.5], ["S", "2m", 0.2428, 0, 0.7014], ["S", "2n", 0.2751, 0.5, 0.3009]], "relaxed_in": "r²SCAN+rVV10", "starting_structure": "a calculated one from the Alexandria database"}, "ground_state": {"method": "r²SCAN+rVV10", "program": "dft", "energy_above_hull_meV_per_atom": 40, "band_gap_eV": 0.0, "band_gap_with_spin_orbit_eV": 0.0, "magnetic_order": "antiferromagnetic", "kind_of_order_is_decided_in_this_method": false}, "notes_on_the_results": {"notes": ["The remaining notes are on the crystal's structure and ground state.", "The ground state's moments on protactinium are the spins alone, without the orbital moments that spin–orbit coupling brings. The real moments on protactinium, and their order, may be quite different, or they may vanish.", "The magnetic order is undecided, since the lowest states are too close to rank with confidence."]}, "run_times": {"this_property": ["HSE06 single point with band energies, 2 runs (16 atoms, 40 k-points, bands at 9 k-points, spin-polarised): 30 min to 2.0 h each on 32 vCPUs (Intel Xeon).", "PBEsol+U single point, with its SCF unconverged (16 atoms, 6 k-points, spin-polarised): 65 s on 4 vCPUs (Intel Xeon).", "PBEsol+U single point, 3 runs (16 atoms, 6 k-points, spin-polarised): 31 s to 4.3 min each on 4 vCPUs (Intel Xeon), summing to 7.5 min.", "PBEsol+U search for the lowest filling of the orbitals (16 atoms, 6 k-points, spin-polarised, light settings): 2.1 min on 4 vCPUs (Intel Xeon).", "Together these used 80 vCPU-hours."]}}